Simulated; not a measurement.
{"formula": "HoHO", "space_group": "F-43m", "property": "relaxed structure and formation energy", "method": {"name": "r²SCAN", "program": "our DFT code", "known_error": "On compounds of trivalent lanthanides with 4f in the core in our tests, it missed measured volumes by 1.5% and five formation enthalpies by 0.1 eV per atom on average. Its competing phases and elements may have used one too. Put on one zero, their energies agreed within 0.13 meV per atom in nine of ten, but about one magnetic run in fifty ended in another state."}, "notes": ["A learned potential took the relaxation's first steps, and DFT finished it. No distortion of lower symmetry was looked for, except any that an order of spins or orbitals brings, so the crystal may be unstable against one.", "The hull is built from a list of measured and predicted phases of these elements, in the same method. Most of those were relaxed by a learned potential and then loosely by DFT, which in a few left the potential's cell as it was.", "The formation energy leaves out zero-point energy, which matters with so much hydrogen.", "Ho is calculated as trivalent, with its 4f electrons held in the core, so their moment and levels are left out. Its PAW file is pslibrary's, regenerated with an added f projector that was set by agreement with VASP.", "The gap in r²SCAN is usually too narrow, but the 4f levels that are left out, above all Pr's and Tb's, can really lie inside a wide gap, and make the real one narrower still."], "structure": {"cell": {"a": 5.232}, "sites": [["Ho", "4a", 0, 0, 0], ["O", "4c", 0.25, 0.25, 0.25], ["H", "4d", 0.75, 0.75, 0.75]], "relaxed_in": "r²SCAN", "before_relaxation": {"source": "a calculated one from the Open Quantum Materials Database", "space_group": "F-43m", "cell": {"a": 5.237}, "sites": [["Ho", "4a", 0, 0, 0], ["O", "4c", 0.25, 0.25, 0.25], ["H", "4d", 0.75, 0.75, 0.75]]}}, "values": {"formation_energy_eV_per_atom": -2.541, "energy_above_hull_meV_per_atom": 0, "band_gap_eV": 4.2, "gap_is_direct": false, "least_direct_gap_eV": 4.67, "density_g_per_cm3": 8.44, "volume_Å3_per_atom": 11.94, "magnetic_order_without_4f_moments": "none", "dimensions_of_bonding": 3, "is_polar": false, "nearest_neighbours_Å": {"Ho–H": 2.27, "Ho–O": 2.27}, "neighbours": {"Ho": "4 O at 2.27 Å and 4 H at 2.27 Å [HoO₄H₄ cube]", "O": "4 Ho at 2.27 Å", "H": "4 Ho at 2.27 Å"}, "shortest_distances_of_other_pairs_Å": {"Ho–Ho": 3.7}, "lowest_mixture_of_other_formulas": [{"formula": "Ho2O3", "space_group": "Ia-3", "share_of_atoms": 0.556, "formation_energy_eV_per_atom": -3.938, "structure_is_from": "the Materials Project"}, {"formula": "HoH3", "space_group": "P-3c1", "share_of_atoms": 0.444, "formation_energy_eV_per_atom": -0.723, "structure_is_from": "the Materials Project"}], "energy_above_that_mixture_meV_per_atom": -32}, "notes_on_the_results": {"notes": ["The formation energy is relative to hcp Ho (with weak ferromagnetic 5d moments in r²SCAN; another order or stacking of that metal may lie slightly lower), O₂ molecules and H₂ molecules.", "Another structure of this formula, one built by analogy with a form of NdOH, in space group P4/nmm, lies 13 meV per atom above the crystal.", "The relaxed crystal is itself among the listed phases, one from our own calculations.", "Formation energies here have false steps from one lanthanide to the next. In our tests against measurement, and relative to La₂O₃, the sesquioxides in plain r²SCAN are bound too weakly by 0.4 eV for each Pr, 0.25 for Nd and 0.1 for Sm, and too strongly for Tb to Tm. The steps are smaller in alloys. The energy above the hull mostly cancels these steps. These calculations overstate the lanthanides' contraction. In our r²SCAN tests against measured cells, insulators' volumes were typically 2% too large with Pr or Nd and 1 to 2% too small with Dy to Tm, against 0.5% too large with Y, La or Lu.", "No moments survive from a start with parallel spins.", "The band gap is indirect, from a point near k = (0.37, 0.37, 0.37) to a point near k = (0.52, 0, 0). The least direct gap lies at a point near k = (0.51, 0.01, 0.01). Here k is in the reciprocal axes of the conventional cell."]}, "run_times": {"relaxation_and_ground_state": ["Our DFT code, r²SCAN single point, 2 runs (3 atoms): 4 s (1,024 k-points) and 5 s (6×6×6 k-mesh, spin-polarised) on 4 vCPUs (AMD EPYC).", "Our DFT code, r²SCAN relaxation (3 atoms, 6×6×6 k-mesh, 6 steps): 6 s on 4 vCPUs (AMD EPYC).", "Our DFT code, r²SCAN single point with band energies, 3 runs (3 atoms, 6×6×6 k-mesh): from 4 s (bands at 19 k-points) to 6 s (bands at 70 k-points) on 4 vCPUs (AMD EPYC), summing to 15 s.", "Together these used 2.0 vCPU-minutes."]}}